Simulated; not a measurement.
{"material": "HfO2 with Cd on 3.12% of the cation sites and compensating vacancies on 1.56% of the O sites, stress-free", "wanted": "its permittivity, stiffness and piezoelectric constants", "series": ["HfO2 with 1 X on cation sites and 1 anion vacancy, in a cell of 32 formula units, stress-free: the element X changes", "Fluorite oxides with 1 Cd on cation sites and 1 anion vacancy, in a cell of 32 formula units, stress-free: the host changes", "HfO2 with n Cd on cation sites and n anion vacancies, in a cell of 32 formula units, stress-free: the number n changes"], "method": "Plane-wave PAW DFT in our DFT code, at 0 K, in a neutral periodic cell of 32 formula units, Hf31CdO63, with a smooth cutoff centred at 570 eV (510 in HSE06). Structures were searched with the learned potential PET-MAD, and relaxed on the forces of r²SCAN+rVV10. The cations are in one fixed quasi-random arrangement. Vacancies and guest anions are on the lowest sites that a search of each stress-free phase found. The search for the tetragonal phase leans against forms in which Hf and Zr lose their eighth bond, so such a form can lie lower. The cell's edges are relaxed and its angles held, but for the monoclinic one. Values in r²SCAN, PBEsol, LDA and HSE06 are each relaxed again in that functional, on its own lattice. Gaps are between the last filled and the first empty level on four k-points that include Γ, after a search for lower electronic states. Optical permittivities and Born charges are by perturbation theory, on k-points that our DFT code refines. The ions' harmonic response, the stiffness and the Berry phases are by finite differences on the k-point (¼, ¼, ¼), and in HSE06 on those four points.", "definitions": "Permittivities are relative and at fixed strain, stiffnesses are at fixed field, and piezoelectric constants are the proper ones. All are those of one domain, with no part from moving walls, hopping defects or a change of phase. Axes 1, 2 and 3 are x, y and z, which lie along or near each cell's a, b and c. In the polar phase a is the long axis, and c points along the polarisation as counted from the fluorite structure. The tetragonal phase has a cell like the fluorite's, and its fourfold axis is that of its largest shift, which is usually a. d33f is along c, with the plane across it clamped. A mean is a third of the trace. The effective polar frequency is that at which one vibration with all the Born charges' strength would give the ions' part of the permittivity. The shifts are means along axis 3, for a field or a strain along it, and linearity is tested only there. Coordinations are Hoppe's effective ones.", "known_errors": ["Mean errors of r²SCAN+rVV10 against measurements at room temperature, with marks that were set beforehand: monoclinic and polar fluorites' static permittivity, 17% on 4 values (mark 25%); bulk yttria-stabilised zirconia's static permittivity, 21% on 4 values (mark 20%) and 44% on 1 change with doping, which misses; doped tetragonal and cubic films' static permittivity, 41% on 6 values (mark 25%), which misses; yttria-stabilised zirconia's optical permittivity, 9% on 1 value (mark 10%).", "For HfO2 and its alloys alone, the sizes were off by these amounts: static permittivity −31 to +145% (8 values).", "For ZrO2 and its alloys alone, the sizes were off by these amounts: static permittivity −11 to +27% (6 values); optical permittivity +9% (1 value).", "Laboratories differ by up to about half on these permittivities. Stiffnesses, piezoelectric constants, strained films and uncompensated vacancies weren't checked against measurements.", "Against denser k-meshes, in one or two doped cells, the semilocal permittivities, stiffnesses and e33 moved by 0.2% at most, and the shears' e by under 2%, but the one k-point splits tetragonal HfO2's two equal principal values by up to 6%.", "In 16 polar cells VASP, along our DFT code's patterns of shifts, differed on average by 2.9% in the ions' part of ε33, 3.7% in e33 and 0.6% in C33.", "In 3 doped hafnias, the standard deviation between two or three quasi-random arrangements was 0 to 2% in the monoclinic phase's mean static permittivity, 1 to 5% in the polar one's, 18 to 39% in the tetragonal one's and 7 to 43% in e33.", "In 5 doped zirconias, the standard deviation between two or three quasi-random arrangements was 0 to 1% in the monoclinic phase's mean static permittivity, 1 to 10% in the polar one's, 2 to 7% in the tetragonal one's and 3 to 32% in e33."], "doubts": ["Some of these results are doubtful; see the notes after them."], "phases": {"polar orthorhombic (Pca2₁)": {"mean_static_permittivity": {"r²SCAN+rVV10": 20.8, "r²SCAN": 21.4, "PBEsol": 22.1, "LDA": 21.0, "HSE06": 20.7}, "static_permittivity_11_22_33": {"r²SCAN+rVV10": [18.7, 22.1, 21.5], "r²SCAN": [19.2, 22.9, 22.2], "PBEsol": [19.9, 23.9, 22.5], "LDA": [19.0, 22.7, 21.2], "HSE06": [18.4, 21.9, 21.7]}, "mean_optical_permittivity": {"r²SCAN+rVV10": 4.71, "r²SCAN": 4.68, "PBEsol": 5.12, "LDA": 5.14, "HSE06": 4.39}, "e33_C_per_m2": {"r²SCAN+rVV10": -1.26, "r²SCAN": -1.13, "PBEsol": -1.19, "LDA": -1.33, "HSE06": -1.14}, "e31_C_per_m2": {"r²SCAN+rVV10": -1.38, "r²SCAN": -1.63, "PBEsol": -1.36, "LDA": -1.1, "HSE06": -1.66}, "e32_C_per_m2": {"r²SCAN+rVV10": -1.42, "r²SCAN": -1.42, "PBEsol": -1.37, "LDA": -1.34, "HSE06": -1.38}, "e15_C_per_m2": {"r²SCAN+rVV10": -0.18, "r²SCAN": -0.24, "PBEsol": -0.18, "LDA": -0.11, "HSE06": -0.26}, "e24_C_per_m2": {"r²SCAN+rVV10": 0.59, "r²SCAN": 0.57, "PBEsol": 0.62, "LDA": 0.66, "HSE06": 0.5}, "d33_pm_per_V": {"r²SCAN+rVV10": -1.8, "r²SCAN": -1.3, "PBEsol": -1.7, "LDA": -2.3, "HSE06": -1.3}, "d31_pm_per_V": {"r²SCAN+rVV10": -2.1, "r²SCAN": -3.2, "PBEsol": -2.2, "LDA": -1.0, "HSE06": -3.5}, "d32_pm_per_V": {"r²SCAN+rVV10": -2.2, "r²SCAN": -2.0, "PBEsol": -2.2, "LDA": -2.2, "HSE06": -1.8}, "d15_pm_per_V": {"r²SCAN+rVV10": -2.0, "r²SCAN": -2.9, "PBEsol": -2.1, "LDA": -1.2, "HSE06": -3.1}, "d24_pm_per_V": {"r²SCAN+rVV10": 6.4, "r²SCAN": 6.4, "PBEsol": 7.4, "LDA": 7.4, "HSE06": 5.4}, "d33f_pm_per_V": {"r²SCAN+rVV10": -3.18, "r²SCAN": -2.84, "PBEsol": -3.15, "LDA": -3.38, "HSE06": -2.83}, "C11_C22_C33_GPa": {"r²SCAN+rVV10": [396, 398, 396], "r²SCAN": [374, 397, 398], "PBEsol": [377, 379, 379], "LDA": [413, 398, 393], "HSE06": [367, 403, 404]}, "C23_C13_C12_GPa": {"r²SCAN+rVV10": [132, 122, 154], "r²SCAN": [131, 113, 144], "PBEsol": [129, 120, 149], "LDA": [137, 136, 167], "HSE06": [131, 109, 141]}, "C44_C55_C66_GPa": {"r²SCAN+rVV10": [92, 91, 129], "r²SCAN": [90, 85, 124], "PBEsol": [85, 85, 121], "LDA": [89, 93, 131], "HSE06": [92, 84, 124]}, "Hill_bulk_and_shear_moduli_GPa": {"r²SCAN+rVV10": [223, 113], "r²SCAN": [216, 110], "PBEsol": [214, 105], "LDA": [231, 112], "HSE06": [215, 111]}, "gap_eV": {"r²SCAN+rVV10": 3.6, "r²SCAN": 3.69, "PBEsol": 3.19, "LDA": 3.15, "HSE06": 4.81}, "lattice_constants_A": {"r²SCAN+rVV10": [5.233, 5.018, 5.062], "r²SCAN": [5.248, 5.031, 5.078], "PBEsol": [5.23, 5.018, 5.061], "LDA": [5.183, 4.977, 5.016], "HSE06": [5.247, 5.036, 5.08]}, "what_explains_them_in_r²SCAN+rVV10": {"volume_per_cation_site_A3": 33.23, "density_g_per_cm3": 10.391, "by_element": {"Cd": {"coordination": 5.7, "bond_A": 2.272, "bader_charge_e": 1.33, "mean_born_charge_e": 2.47, "shift_against_O_pm_per_MV_per_cm": 0.71, "shift_against_O_pm_per_percent_of_strain": -1.79}, "Hf": {"coordination": 6.7, "bond_A": 2.128, "bader_charge_e": 2.73, "mean_born_charge_e": 5.18, "shift_against_O_pm_per_MV_per_cm": 0.69, "shift_against_O_pm_per_percent_of_strain": -0.95}, "O": {"coordination": 3.4, "bond_A": 2.129, "bader_charge_e": -1.36, "mean_born_charge_e": -2.59}}, "largest_shear_stress_that_the_held_shape_leaves_GPa": 0.4, "anions'_mean_polar_shift_A": 0.28, "vacancies'_and_guest_anions'_sites": [{"what": "anion vacancy", "bonded_sites": ["Cd", "Hf", "Hf"], "nearest_dopant_A": 2.0}], "effective_polar_frequency_per_cm": 309, "ions'_part_of_the_permittivity_33": {"linear": 16.9, "between fields of ±1 MV/cm": 16.9}, "with_the_ions_clamped": {"e33_C_per_m2": 0.59, "C33_GPa": 443}, "ions'_part_of_e33_C_per_m2": {"linear": -1.85, "between strains of ±0.5%": -1.85}}}, "tetragonal (P4₂/nmc)": {"mean_static_permittivity": {"r²SCAN+rVV10": 250.3, "r²SCAN": 143.5, "PBEsol": 79.2, "LDA": 59.9, "HSE06": 31.7}, "static_permittivity's_principal_values": {"r²SCAN+rVV10": [19.3, 72.8, 658.9], "r²SCAN": [22.2, 68.2, 340.0], "PBEsol": [20.9, 80.4, 136.2], "LDA": [19.5, 74.4, 85.8], "HSE06": [18.7, 32.7, 43.7]}, "mean_optical_permittivity": {"r²SCAN+rVV10": 4.73, "r²SCAN": 4.69, "PBEsol": 5.14, "LDA": 5.19, "HSE06": 4.39}, "gap_eV": {"r²SCAN+rVV10": 4.16, "r²SCAN": 4.17, "PBEsol": 3.66, "LDA": 3.68, "HSE06": 5.3}, "lattice_constants_A": {"r²SCAN+rVV10": [5.172, 5.06, 5.06], "r²SCAN": [5.199, 5.074, 5.074], "PBEsol": [5.167, 5.058, 5.058], "LDA": [5.099, 5.012, 5.012], "HSE06": [5.204, 5.086, 5.071]}, "share_of_Hf_and_Zr_with_eight_bonds_of_those_that_vacancies_allow": {"r²SCAN+rVV10": 0.92, "r²SCAN": 0.59, "PBEsol": 0.66, "LDA": 1.0, "HSE06": 0.44}, "no_value": {"r²SCAN+rVV10": "It's unstable against some strain, so nothing that rests on its stiffness is given."}, "what_explains_them_in_r²SCAN+rVV10": {"volume_per_cation_site_A3": 33.1, "density_g_per_cm3": 10.431, "by_element": {"Cd": {"coordination": 6.1, "bond_A": 2.297, "bader_charge_e": 1.35, "mean_born_charge_e": 2.54, "shift_against_O_pm_per_MV_per_cm": 14.26}, "Hf": {"coordination": 6.5, "bond_A": 2.133, "bader_charge_e": 2.74, "mean_born_charge_e": 5.24, "shift_against_O_pm_per_MV_per_cm": 15.07}, "O": {"coordination": 3.3, "bond_A": 2.135, "bader_charge_e": -1.37, "mean_born_charge_e": -2.62}}, "largest_shear_stress_that_the_held_shape_leaves_GPa": 0.2, "anions'_mean_tetragonal_shift_along_a_b_c_A": [0.26, 0.0, 0.0], "vacancies'_and_guest_anions'_sites": [{"what": "anion vacancy", "bonded_sites": ["Cd", "Hf", "Hf", "Hf"], "nearest_dopant_A": 2.1}], "effective_polar_frequency_per_cm": 79, "ions'_part_of_the_permittivity_33": {"linear": 286.4, "between fields of ±1 MV/cm": 347.1}}}, "monoclinic (P2₁/c)": {"mean_static_permittivity": {"r²SCAN+rVV10": 17.1, "r²SCAN": 17.5, "PBEsol": 18.1, "LDA": 17.3, "HSE06": 16.8}, "static_permittivity's_principal_values": {"r²SCAN+rVV10": [14.2, 18.0, 19.2], "r²SCAN": [14.6, 18.3, 19.5], "PBEsol": [15.0, 18.9, 20.3], "LDA": [14.3, 18.1, 19.5], "HSE06": [14.4, 17.5, 18.7]}, "mean_optical_permittivity": {"r²SCAN+rVV10": 4.55, "r²SCAN": 4.52, "PBEsol": 4.92, "LDA": 4.95, "HSE06": 4.23}, "Hill_bulk_and_shear_moduli_GPa": {"r²SCAN+rVV10": [193, 99]}, "gap_eV": {"r²SCAN+rVV10": 4.03, "r²SCAN": 4.12, "PBEsol": 3.59, "LDA": 3.55, "HSE06": 5.26}, "lattice_constants_A": {"r²SCAN+rVV10": [5.274, 5.1, 5.184], "r²SCAN": [5.304, 5.123, 5.184], "PBEsol": [5.282, 5.106, 5.178], "LDA": [5.227, 5.057, 5.143], "HSE06": [5.31, 5.135, 5.178]}, "what_explains_them_in_r²SCAN+rVV10": {"angles_deg": [90.0, 90.0, 99.4], "volume_per_cation_site_A3": 34.39, "density_g_per_cm3": 10.039, "by_element": {"Cd": {"coordination": 5.6, "bond_A": 2.248, "bader_charge_e": 1.33, "mean_born_charge_e": 2.44, "shift_against_O_pm_per_MV_per_cm": 0.51}, "Hf": {"coordination": 6.7, "bond_A": 2.123, "bader_charge_e": 2.72, "mean_born_charge_e": 5.12, "shift_against_O_pm_per_MV_per_cm": 0.5}, "O": {"coordination": 3.4, "bond_A": 2.126, "bader_charge_e": -1.36, "mean_born_charge_e": -2.56}}, "vacancies'_and_guest_anions'_sites": [{"what": "anion vacancy", "bonded_sites": ["Cd", "Hf", "Hf"], "nearest_dopant_A": 2.1}], "effective_polar_frequency_per_cm": 344, "ions'_part_of_the_permittivity_33": {"linear": 13.3, "between fields of ±1 MV/cm": 13.3}}}}, "changes": {"from": "HfO2, stress-free", "the polar phase's mean static permittivity": {"r²SCAN+rVV10": -0.1, "r²SCAN": -0.2, "PBEsol": -0.2, "LDA": -0.1, "HSE06": -0.1, "methods_agree_on_the_sign": "too close to tell"}, "the polar phase's e33, in C/m²": {"r²SCAN+rVV10": 0.14, "r²SCAN": 0.14, "PBEsol": 0.15, "LDA": 0.14, "HSE06": 0.16, "methods_agree_on_the_sign": "yes"}, "the polar phase's d33 with its plane clamped, in pm/V": {"r²SCAN+rVV10": 0.24, "r²SCAN": 0.26, "PBEsol": 0.27, "LDA": 0.26, "HSE06": 0.28, "methods_agree_on_the_sign": "yes"}, "the tetragonal phase's mean static permittivity": {"r²SCAN+rVV10": 170.7, "r²SCAN": 21.4, "PBEsol": -6.2, "LDA": 3.7, "HSE06": -49.6, "methods_agree_on_the_sign": "no"}, "the monoclinic phase's mean static permittivity": {"r²SCAN+rVV10": -0.2, "r²SCAN": -0.1, "PBEsol": -0.1, "LDA": -0.2, "HSE06": -0.2, "methods_agree_on_the_sign": "too close to tell"}}, "r²SCAN+rVV10_structure_of_the_polar_phase": {"cell_A": [[10.465, 0.0, 0.0], [0.0, 10.036, 0.0], [0.0, 0.0, 10.124]], "fractional_positions": {"Cd": "0.9861 0.9947 0.9955", "Hf": "0.9822 0.9908 0.5028; 0.0141 0.7602 0.7532; 0.0143 0.7596 0.2495; 0.9835 0.4873 0.9976; 0.9818 0.4953 0.5033; 0.0159 0.2588 0.7462; 0.0095 0.2659 0.2670; 0.7673 0.9887 0.7498; 0.7690 0.9889 0.2489; 0.7353 0.7599 0.0015; 0.7330 0.7595 0.5004; 0.7658 0.4899 0.7511; 0.7655 0.4932 0.2482; 0.7335 0.2557 0.0004; 0.7309 0.2564 0.4996; 0.4825 0.9887 0.0010; 0.4818 0.9896 0.5005; 0.5169 0.7583 0.7502; 0.5159 0.7598 0.2512; 0.4886 0.4943 0.9985; 0.4830 0.4913 0.4981; 0.5181 0.2574 0.7483; 0.5167 0.2571 0.2498; 0.2640 0.9870 0.7535; 0.2631 0.9890 0.2527; 0.2323 0.7580 0.0007; 0.2314 0.7587 0.5005; 0.2661 0.4944 0.7468; 0.2656 0.4911 0.2460; 0.2511 0.2627 0.9887; 0.2351 0.2578 0.4984", "O": "0.8622 0.8465 0.8691; 0.8816 0.8525 0.6237; 0.8674 0.8562 0.3777; 0.8717 0.8402 0.1318; 0.9350 0.5845 0.8184; 0.8144 0.5896 0.5704; 0.9322 0.5890 0.3208; 0.8141 0.5827 0.0642; 0.8684 0.3496 0.8759; 0.8816 0.3550 0.6247; 0.8649 0.3564 0.3778; 0.8883 0.3525 0.1276; 0.9318 0.0893 0.7952; 0.8113 0.0857 0.5620; 0.9356 0.0891 0.3186; 0.8213 0.0968 0.0774; 0.6152 0.8946 0.8766; 0.6311 0.8942 0.6253; 0.6162 0.8946 0.3757; 0.6300 0.8978 0.1254; 0.6813 0.6575 0.8187; 0.5643 0.6606 0.5672; 0.6826 0.6600 0.3190; 0.5659 0.6613 0.0714; 0.6180 0.3939 0.8740; 0.6324 0.3943 0.6244; 0.6156 0.3947 0.3740; 0.6356 0.3928 0.1244; 0.6815 0.1575 0.8209; 0.5642 0.1592 0.5697; 0.6827 0.1599 0.3185; 0.5631 0.1593 0.0686; 0.3685 0.8532 0.8765; 0.3808 0.8549 0.6268; 0.3664 0.8535 0.3765; 0.3825 0.8547 0.1259; 0.4335 0.5901 0.8186; 0.3158 0.5897 0.5680; 0.4313 0.5878 0.3158; 0.3142 0.5836 0.0659; 0.3722 0.3581 0.8694; 0.3835 0.3541 0.6219; 0.3645 0.3548 0.3707; 0.3887 0.3561 0.1208; 0.4276 0.0935 0.8246; 0.3139 0.0894 0.5714; 0.4313 0.0894 0.3204; 0.3034 0.0889 0.0705; 0.1235 0.8882 0.8734; 0.1305 0.8962 0.6257; 0.1157 0.8942 0.3775; 0.1363 0.8870 0.1305; 0.1823 0.6579 0.8199; 0.0657 0.6610 0.5715; 0.1837 0.6580 0.3211; 0.0693 0.6487 0.0754; 0.1217 0.3943 0.8754; 0.1340 0.3947 0.6238; 0.1156 0.3994 0.3755; 0.1322 0.3583 0.1223; 0.1769 0.1559 0.8289; 0.0648 0.1649 0.5626; 0.1789 0.1597 0.3163"}}, "notes_on_the_results": {"doubts": ["In r²SCAN, PBEsol and HSE06 the tetragonal cell has distorted with the cell's own period, and only 44 to 66% of the Hf and Zr that could have eight bonds keep them. That can halve its permittivity. The other methods are in a less distorted form.", "In r²SCAN+rVV10 the tetragonal cell would deform if it were wholly free, so its permittivity is only that of a held cell. The other methods weren't tested for that.", "The tetragonal phase's ions don't respond linearly to fields of ±1 MV/cm in r²SCAN+rVV10, so its linear values may hold only for much smaller ones.", "The methods disagree widely on the tetragonal phase's mean static permittivity: from 31.7 to 250.3.", "The tetragonal phase's atoms moved further after its cell was relaxed, which leaves a stress of 0.5 GPa in r²SCAN and 0.7 GPa in PBEsol."]}, "run_times": ["one phase's search with PET-MAD, and its r²SCAN+rVV10 relaxations in our DFT code, 3 runs (95 atoms): 601 to 822 s each on 4 vCPUs (AMD EPYC).", "one phase's search with PET-MAD, and its r²SCAN+rVV10 relaxations in our DFT code, 3 runs (95 atoms): 629 to 1,046 s each on 8 vCPUs (AMD EPYC).", "r²SCAN+rVV10 relaxations and responses to fields and strains, for 3 phases, in our DFT code (95 atoms): 3,986 s on 16 vCPUs (AMD EPYC).", "the phases relaxed again in r²SCAN, in our DFT code, with steps from PET-MAD (95 atoms): 220 s on 4 vCPUs (AMD EPYC).", "r²SCAN relaxations and responses to fields and strains, for 3 phases, in our DFT code (95 atoms): 1,557 s on 16 vCPUs (AMD EPYC).", "the phases relaxed again in PBEsol, in our DFT code, with steps from PET-MAD (95 atoms): 140 s on 4 vCPUs (AMD EPYC).", "PBEsol relaxations and responses to fields and strains, for 3 phases, in our DFT code (95 atoms): 1,134 s on 16 vCPUs (AMD EPYC).", "the phases relaxed again in LDA, in our DFT code, with steps from PET-MAD (95 atoms): 216 s on 4 vCPUs (AMD EPYC).", "LDA relaxations and responses to fields and strains, for 3 phases, in our DFT code (95 atoms): 1,299 s on 16 vCPUs (AMD EPYC).", "HSE06 relaxations and responses to fields and strains, for 3 phases, in our DFT code (95 atoms): 465 s on one H200."]}